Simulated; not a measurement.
{"formula": "Ir4Si5", "space_group": "P2_1/m", "property": "Seebeck coefficient against doping and temperature", "of": {"carriers": "electrons"}, "method": {"name": "Boltzmann equation at a constant relaxation time, on r²SCAN's bands with spin–orbit coupling", "program": "The DFT code and BoltzTraP2 26.3.1", "known_error": "In our tests on six undoped semimetals at 300 K, it had the wrong sign in four, and missed the measured coefficients by 9 to 177 μV/K. In later tests with the DFT code on ScAs and WSi₂, whose bands overlap by over 1 eV, it had the right signs, and missed their small coefficients by up to 7 μV/K. Our only test on a doped crystal whose bands overlap by over 0.1 eV in r²SCAN was Cu₃SbSe₄, which is really a semiconductor, and there it missed measured coefficients by up to 340 μV/K. Our checks add no k-points between the lines that a note describes, so a value can occasionally be off by several times what they show, above all where many bands cross near an edge, as in a supercell."}, "notes": ["Each mass is that of one parabolic band with as many electrons and the same conductivity or Seebeck coefficient. Those are of the electrons alone, and count the undoped crystal's own among them. The Seebeck mass is null where no such band was found.", "The values without an axis are for grains of all orientations side by side. In so low a symmetry the axes are the conductivity's principal ones, which are found anew at each doping and temperature.", "While one sign of carrier conducts, the coefficient depends on how the relaxation time changes with energy, and not on its length. The second set of values has scattering in proportion to the density of states, which in doped crystals missed measurements by more, nearly always falling short, and sometimes had the wrong sign. Among undoped semimetals it had the measured sign in CoSi, NbP, NbAs, TaAs and ScAs, but on r²SCAN's bands not in Fe₂VAl.", "The highest power factor is sought among the dopings of 10¹⁷ to 10²¹ per cm³ that give the coefficient the carriers' own sign, and leave the Fermi level within 0.5 eV of the overlap.", "Doping only moves the Fermi level in the static crystal's bands, which is crude at 10²¹ per cm³. Phonon drag and polarons are left out, and whether the crystal can be so doped or so heated isn't calculated."], "caution": "Some of these results are doubtful; see the notes after them.", "structure": {"cell": {"a": 5.912, "b": 3.622, "c": 12.376, "beta": 100.14}, "sites": [["Ir", "2e", 0.1043, 0.25, 0.2733], ["Ir", "2e", 0.2177, 0.25, 0.0489], ["Ir", "2e", 0.2948, 0.25, 0.7306], ["Ir", "2e", 0.2995, 0.25, 0.5009], ["Si", "2e", 0.0296, 0.25, 0.8583], ["Si", "2e", 0.4677, 0.25, 0.2246], ["Si", "2e", 0.4944, 0.25, 0.922], ["Si", "2e", 0.6438, 0.25, 0.6371], ["Si", "2e", 0.8917, 0.25, 0.4256]], "relaxed_in": "r²SCAN", "starting_structure": "a calculated one from the Materials Project"}, "values": {"net_doping_per_cm3": [1e+18, 1e+19, 1e+20, 1e+21], "seebeck_coefficient_microvolt_per_K": {"300 K": [-1, -1, -1, 0], "600 K": [-2, -2, -2, -1], "900 K": [-3, -3, -3, -1]}, "seebeck_coefficient_with_scattering_by_density_of_states_microvolt_per_K": {"300 K": [-8, -8, -8, -5], "600 K": [-15, -15, -15, -10], "900 K": [-22, -22, -21, -15]}, "seebeck_coefficient_by_axis_microvolt_per_K": {"best conducting": {"300 K": [0, 0, 0, 1], "600 K": [1, 1, 1, 1], "900 K": [1, 1, 1, 2]}, "second": {"300 K": [null, null, null, null], "600 K": [null, null, null, null], "900 K": [null, null, null, null]}, "third": {"300 K": [-6, -6, -5, null], "600 K": [null, null, null, null], "900 K": [null, null, null, null]}}, "conductivity_over_relaxation_time_1e18_per_ohm_m_s": {"300 K": [240, 240, 240, 250], "600 K": [240, 240, 240, 250], "900 K": [240, 240, 240, 240]}, "conductivity_over_relaxation_time_by_axis_1e18_per_ohm_m_s": {"best conducting": {"300 K": [500, 500, 500, 500], "600 K": [500, 500, 500, 490], "900 K": [500, 500, 500, 490]}, "second": {"300 K": [null, null, null, null], "600 K": [null, null, null, null], "900 K": [null, null, null, null]}, "third": {"300 K": [87, 87, 87, null], "600 K": [null, null, null, null], "900 K": [null, null, null, null]}}, "undoped_seebeck_coefficient_microvolt_per_K": {"300 K": -1, "600 K": -2, "900 K": -3}, "undoped_seebeck_coefficient_with_scattering_by_density_of_states_microvolt_per_K": {"300 K": -8, "600 K": -15, "900 K": -22}, "undoped_seebeck_coefficient_by_axis_microvolt_per_K": {"best conducting": {"300 K": 0, "600 K": 1, "900 K": 1}, "second": {"300 K": null, "600 K": null, "900 K": null}, "third": {"300 K": -6, "600 K": null, "900 K": null}}, "undoped_conductivity_over_relaxation_time_1e18_per_ohm_m_s": {"300 K": 240, "600 K": 240, "900 K": 240}, "undoped_conductivity_over_relaxation_time_by_axis_1e18_per_ohm_m_s": {"best conducting": {"300 K": 500, "600 K": 500, "900 K": 500}, "second": {"300 K": null, "600 K": null, "900 K": null}, "third": {"300 K": 87, "600 K": null, "900 K": null}}, "undoped_carriers_of_each_sign_per_cm3": {"300 K": 5.3e+21, "600 K": 5.3e+21, "900 K": 5.3e+21}, "fermi_level_above_the_conduction_band_bottom_eV": {"300 K": [1.09, 1.1, 1.1, 1.2], "600 K": [1.1, 1.1, 1.11, 1.21], "900 K": [1.1, 1.1, 1.11, 1.21]}, "conductivity_mass_in_electron_masses": {"300 K": [1.3, 1.3, 1.3, 1.4], "600 K": [1.3, 1.3, 1.3, 1.4], "900 K": [1.3, 1.3, 1.3, 1.4]}, "seebeck_mass_in_electron_masses": {"300 K": [null, null, null, null], "600 K": [null, null, null, null], "900 K": [null, null, null, null]}, "highest_power_factor_over_relaxation_time_1e10_W_per_m_K2_s": {"300 K": null, "600 K": null, "900 K": null}, "doping_at_that_power_factor_per_cm3": {"300 K": null, "600 K": null, "900 K": null}, "seebeck_coefficient_at_that_power_factor_microvolt_per_K": {"300 K": null, "600 K": null, "900 K": null}, "overlap_of_these_bands_eV": 2.71}, "ground_state": {"method": "r²SCAN", "program": "dft", "energy_above_hull_meV_per_atom": 0, "magnetic_order": "none"}, "notes_on_the_results": {"notes": ["The undoped crystal's own electrons and holes change the coefficient by 10 μV/K or more up to 10²¹ per cm³ at 300 K, up to 10²¹ at 600 K and up to 10²¹ at 900 K, and the second set's often at heavier doping and lower temperature too. Those values hang on the overlap, and on giving electrons and holes the same relaxation time. HSE06 gives these bands no gap.", "The bands have an overlap of 2.71 eV, against an overlap of 2.76 eV without spin–orbit coupling. A narrow gap or an overlap can change much with the method, and these results with it.", "The sums count the calculated bands' states within 1.2 eV of the band edges, with BoltzTraP2's limit on the Fermi function's argument (fd._FD_XMAX) set to 60. For the second set, our script finds the mean squared velocity at each energy in bins of 0.005 meV, on up to eight randomly shifted k-meshes.", "BoltzTraP2 interpolated the bands from 6,274 k-points that symmetry leaves distinct, and misses further points in and around the overlap by about 7 meV. The crystal's lattice planes lie up to 12.2 Å apart, so each k-point near a band edge was put on a line of 16 across the zone, at right angles to those planes. As a check, the sums were repeated with lines of half as many, and with a Fourier series that is smoother from one line to the next, and on a coarser mesh of the interpolated bands, each time with other random shifts. That changes the given tables of Seebeck coefficients and conductivities by 5% or less, with a coefficient's size taken as at least 86 μV/K and at most 500. Any that it changes by over 5%, or doesn't give, is null, as is an axis's coefficient wherever its conductivity is. So is any mass or power factor that rests on one, or itself changes by over 10%, or whose best doping isn't settled.", "If the real crystal has a gap, even HSE06 may leave it too narrow or closed, since the structure was relaxed without one, which can move the bonds that set it.", "The undoped values hang on the overlap, and the coefficient above all on the assumption that electrons and holes have the same relaxation time.", "The remaining notes are on the crystal's structure and ground state.", "Learned potentials relaxed some other structures of this formula and put them higher, and DFT didn't calculate them, so one may still be lower."]}, "run_times": {"this_property": ["r²SCAN+SOC single point with band energies, 33 runs (18 atoms, 216 k-points): from 56 s (bands at 46 k-points) to 9.5 min (bands at 210 k-points) on 16 vCPUs, summing to 2.1 h.", "BoltzTraP2, band interpolation and Boltzmann transport, 4 runs (18 atoms, 21 bands): from 3.4 min (3,146 irreducible k-points) to 11 min (6,274 irreducible k-points) on 16 vCPUs, summing to 32 min.", "Together these used 41 vCPU-hours."]}}